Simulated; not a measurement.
{"series": "C6H6* + O* → cyclo[CCHCHCHCHCH]* + OH* (C6H6 is benzene, C6H6), on the clean faces of conductors", "what_changes": "the face", "about": "These values are gathered from the members' own records, and the series may have further members that aren't given here. A pair of members is compared in the methods that have both. The methods disagree on it if two put it in opposite orders, each by more than any stated margin, and it's otherwise too close to tell if one is within that margin. Signs are counted likewise. A percentage is null where the mean size is within the margin. Agreement between methods doesn't show that they're right.", "quantities": [{"quantity": "the reaction's energy, in eV", "methods_and_checks": ["Plane-wave PAW DFT. rev-vdW-DF2 made the structures and vibrations, from starts that learned potentials proposed, and r²SCAN+rVV10, optB88-vdW and RPBE are single points on those structures. optB88-vdW is close kin to rev-vdW-DF2, so their agreement shows little, and RPBE has no dispersion, so it binds large fragments too weakly. A star marks what is adsorbed. Each fragment is alone in its cell on a clean face, where a film that grows is crowded and rough. Energies are electronic, with no zero-point energy unless they say so. Against 9 binding energies of H, O and small molecules on Ru, Rh and Ir, derived from measurements, the mean absolute error was 0.33 eV (29% of the mean size) in rev-vdW-DF2, 0.49 (43%) in r²SCAN+rVV10, 0.33 (29%) in optB88-vdW and 0.29 (25%) in RPBE. In rev-vdW-DF2, all of them were too strong. RPBE's error is mostly that of NH₃ and two alkanes, which it binds too weakly or not at all. In rev-vdW-DF2, 7 differences between them of over 0.2 eV (0.61 on average) were 25% off, and 100% had the right sign. So rev-vdW-DF2 missed our pass mark (0.2 eV and 25%, with differences under 50% off and 85% right in sign). Trends between faces are barely tested. No measured case had a halogen, a precursor or a large ligand, or was on Mo or a compound."], "members": [{"member": "Ir(100)", "rev-vdW-DF2": 0.63, "r²SCAN+rVV10": 0.58, "optB88-vdW": 0.68, "RPBE": 0.64}, {"member": "Ir(111)", "rev-vdW-DF2": 0.82, "r²SCAN+rVV10": 0.76, "optB88-vdW": 0.87, "RPBE": 0.8}, {"member": "Ir(211)", "rev-vdW-DF2": 0.4, "r²SCAN+rVV10": 0.24, "optB88-vdW": 0.54, "RPBE": 0.76}, {"member": "Mo(110)", "rev-vdW-DF2": 1.23, "r²SCAN+rVV10": 1.23, "optB88-vdW": 1.32, "RPBE": 1.34}, {"member": "Mo(111)", "rev-vdW-DF2": 0.69, "r²SCAN+rVV10": 0.63, "optB88-vdW": 0.76, "RPBE": 0.58}, {"member": "Mo(321)", "rev-vdW-DF2": 0.59, "r²SCAN+rVV10": 0.63, "optB88-vdW": 0.65, "RPBE": 0.65}, {"member": "Rh(100)", "rev-vdW-DF2": 0.88, "r²SCAN+rVV10": 0.9, "optB88-vdW": 0.9, "RPBE": 0.81}, {"member": "Rh(111)", "rev-vdW-DF2": 0.92, "r²SCAN+rVV10": 0.85, "optB88-vdW": 0.98, "RPBE": 1.0}, {"member": "Rh(211)", "rev-vdW-DF2": 0.12, "r²SCAN+rVV10": -0.08, "optB88-vdW": 0.24, "RPBE": 0.49}, {"member": "Ru(0001)", "rev-vdW-DF2": 1.02, "r²SCAN+rVV10": 1.07, "optB88-vdW": 1.05, "RPBE": 1.01}, {"member": "Ru(10-11)", "rev-vdW-DF2": 0.53, "r²SCAN+rVV10": 0.5, "optB88-vdW": 0.54, "RPBE": 0.57}, {"member": "Ru(10-15)", "rev-vdW-DF2": 0.14, "r²SCAN+rVV10": 0.04, "optB88-vdW": 0.24, "RPBE": 0.36}, {"member": "W(110)", "rev-vdW-DF2": 1.24, "r²SCAN+rVV10": 1.31, "optB88-vdW": 1.23, "RPBE": 1.26}], "agreement": {"margin": 0.05, "all methods but RPBE": {"on_each_member's_sign": {"agree": 11, "disagree": 1, "too_close_to_tell": 1}, "on_each_pair's_order": {"agree": 70, "disagree": 1, "too_close_to_tell": 7}}, "all methods": {"on_each_member's_sign": {"agree": 11, "disagree": 1, "too_close_to_tell": 1}, "on_each_pair's_order": {"agree": 63, "disagree": 8, "too_close_to_tell": 7}}, "r²SCAN+rVV10 against rev-vdW-DF2": {"on_each_member's_sign": {"agree": 11, "disagree": 1, "too_close_to_tell": 1}, "on_each_pair's_order": {"agree": 72, "disagree": 0, "too_close_to_tell": 6}, "mean_difference": -0.0423, "mean_absolute_difference_as_percent_of_the_mean_size": 9.9, "mean_absolute_difference_in_changes_between_members_as_percent_of_their_mean_size": 22.0}, "optB88-vdW against rev-vdW-DF2": {"on_each_member's_sign": {"agree": 13, "disagree": 0}, "on_each_pair's_order": {"agree": 72, "disagree": 0, "too_close_to_tell": 6}, "mean_difference": 0.0608, "mean_absolute_difference_as_percent_of_the_mean_size": 8.8, "mean_absolute_difference_in_changes_between_members_as_percent_of_their_mean_size": 12.1}, "RPBE against rev-vdW-DF2": {"on_each_member's_sign": {"agree": 13, "disagree": 0}, "on_each_pair's_order": {"agree": 63, "disagree": 6, "too_close_to_tell": 9}, "mean_difference": 0.0815, "mean_absolute_difference_as_percent_of_the_mean_size": 16.1, "mean_absolute_difference_in_changes_between_members_as_percent_of_their_mean_size": 39.4}}}, {"quantity": "the barrier, as the rise from the reactants to the highest of them, the top and the products, in eV", "methods_and_checks": ["Plane-wave PAW DFT. rev-vdW-DF2 made the structures and vibrations, from starts that learned potentials proposed, and r²SCAN+rVV10, optB88-vdW and RPBE are single points on those structures. optB88-vdW is close kin to rev-vdW-DF2, so their agreement shows little, and RPBE has no dispersion, so it binds large fragments too weakly. A star marks what is adsorbed. Each fragment is alone in its cell on a clean face, where a film that grows is crowded and rough. Energies are electronic, with no zero-point energy unless they say so. Against 15 barriers of small molecules on Ru, Rh, Ir and NiAl, derived from measurements (three are those of functionals that match molecular beams, one of them RPBE), the mean absolute error was 0.41 eV (46% of the mean size) in rev-vdW-DF2, 0.50 (55%) in r²SCAN+rVV10, 0.35 (39%) in optB88-vdW and 0.16 (18%) in RPBE. On average rev-vdW-DF2 put the 7 from the gas 0.56 eV (77%) too low, the 5 splittings on the surface 0.29 eV (31%) too low and the 3 recombinations 0.28 eV (22%) too high. In rev-vdW-DF2, 29 differences between them of over 0.2 eV (0.87 on average) were 58% off, and 86% had the right sign. So rev-vdW-DF2 missed our pass mark (0.2 eV and 25%, with differences under 50% off and 85% right in sign). RPBE met it. Trends between faces are barely tested. No measured case had a halogen, a precursor or a large ligand, or was on Mo or a silicide."], "members": [{"member": "Ir(100)", "rev-vdW-DF2": 1.1, "r²SCAN+rVV10": 1.11, "optB88-vdW": 1.17, "RPBE": 1.18}, {"member": "Ir(111)", "rev-vdW-DF2": 1.83, "r²SCAN+rVV10": 1.92, "optB88-vdW": 1.89, "RPBE": 1.89}, {"member": "Ir(211)", "rev-vdW-DF2": 1.74, "r²SCAN+rVV10": 1.8, "optB88-vdW": 1.86, "RPBE": 2.15}, {"member": "Mo(110)", "rev-vdW-DF2": 1.49, "r²SCAN+rVV10": 1.54, "optB88-vdW": 1.56, "RPBE": 1.58}, {"member": "Mo(111)", "rev-vdW-DF2": 1.23, "r²SCAN+rVV10": 1.29, "optB88-vdW": 1.25, "RPBE": 1.18}, {"member": "Mo(321)", "rev-vdW-DF2": 1.39, "r²SCAN+rVV10": 1.47, "optB88-vdW": 1.37, "RPBE": 1.15}, {"member": "Rh(100)", "rev-vdW-DF2": 1.27, "r²SCAN+rVV10": 1.35, "optB88-vdW": 1.31, "RPBE": 1.29}, {"member": "Rh(111)", "rev-vdW-DF2": 1.74, "r²SCAN+rVV10": 1.81, "optB88-vdW": 1.8, "RPBE": 1.8}, {"member": "Rh(211)", "rev-vdW-DF2": 1.32, "r²SCAN+rVV10": 1.31, "optB88-vdW": 1.43, "RPBE": 1.75}, {"member": "Ru(0001)", "rev-vdW-DF2": 1.84, "r²SCAN+rVV10": 1.99, "optB88-vdW": 1.88, "RPBE": 1.84}, {"member": "Ru(10-11)", "rev-vdW-DF2": 1.51, "r²SCAN+rVV10": 1.58, "optB88-vdW": 1.55, "RPBE": 1.59}, {"member": "Ru(10-15)", "rev-vdW-DF2": 1.42, "r²SCAN+rVV10": 1.46, "optB88-vdW": 1.53, "RPBE": 1.69}, {"member": "W(110)", "rev-vdW-DF2": 1.49, "r²SCAN+rVV10": 1.59, "optB88-vdW": 1.54, "RPBE": 1.58}], "agreement": {"margin": 0.05, "all methods but RPBE": {"on_each_member's_sign": {"agree": 13, "disagree": 0}, "on_each_pair's_order": {"agree": 63, "disagree": 1, "too_close_to_tell": 14}}, "all methods": {"on_each_member's_sign": {"agree": 13, "disagree": 0}, "on_each_pair's_order": {"agree": 53, "disagree": 11, "too_close_to_tell": 14}}, "r²SCAN+rVV10 against rev-vdW-DF2": {"on_each_member's_sign": {"agree": 13, "disagree": 0}, "on_each_pair's_order": {"agree": 69, "disagree": 0, "too_close_to_tell": 9}, "mean_difference": 0.0654, "mean_absolute_difference_as_percent_of_the_mean_size": 4.5, "mean_absolute_difference_in_changes_between_members_as_percent_of_their_mean_size": 16.1}, "optB88-vdW against rev-vdW-DF2": {"on_each_member's_sign": {"agree": 13, "disagree": 0}, "on_each_pair's_order": {"agree": 64, "disagree": 1, "too_close_to_tell": 13}, "mean_difference": 0.0592, "mean_absolute_difference_as_percent_of_the_mean_size": 4.2, "mean_absolute_difference_in_changes_between_members_as_percent_of_their_mean_size": 15.9}, "RPBE against rev-vdW-DF2": {"on_each_member's_sign": {"agree": 13, "disagree": 0}, "on_each_pair's_order": {"agree": 54, "disagree": 11, "too_close_to_tell": 13}, "mean_difference": 0.1, "mean_absolute_difference_as_percent_of_the_mean_size": 9.7, "mean_absolute_difference_in_changes_between_members_as_percent_of_their_mean_size": 70.6}}}]}